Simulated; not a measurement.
{"formula": "V2AlC", "space_group": "P6_3/mmc", "property": "the optical frequencies, with the atoms that move in each", "method": {"name": "lattice dynamics at Γ, starting from the crystal as relaxed in vdW-DF3-opt2", "program": "VASP 6.6.1", "run_in": "vdW-DF3-opt2", "as_run": ["VASP calculated the vibrations at Γ from displacements in vdW-DF3-opt2, for the relaxed crystal."], "in_general": "The harmonic frequencies at the zone centre of the primitive cell are calculated in the ground state's own method and magnetic order, for a metal or an insulator. They leave out the longitudinal shift, anharmonicity and the rest of the zone, so they can't show that a crystal is stable. Against 15 or more crystals' measurements, r²SCAN's and HSE06's highest frequency was typically 2 or 3% off, more if soft. Our DFT code gives the force constants, or VASP the forces on displaced atoms, from which our own scripts take them. The scripts impose the crystal's symmetry and the acoustic sum rule, and find the modes."}, "notes": ["VASP calculated the vibrations at Γ from displacements in vdW-DF3-opt2, for the relaxed crystal."], "values": {"lowest_optical_vibration_at_Γ_in_cm⁻¹": 109, "highest_vibration_at_Γ_without_the_longitudinal_shift_in_cm⁻¹": 707}, "structure": {"cell": {"a": 2.891, "c": 13.058}, "sites": [["V", "4f", "1/3", "2/3", 0.5856], ["Al", "2c", "1/3", "2/3", 0.25], ["C", "2a", 0, 0, 0]], "relaxed_in": "vdW-DF3-opt2", "starting_structure": "a calculated one from the Materials Project"}, "notes_on_the_results": {"notes": ["Optical vibrations at Γ in cm⁻¹, each with the element that has the largest share of its kinetic energy: 109 (×2, 90% V), 160 (×2, 89% Al), 164 (90% V), 193 (×2, 81% Al), 261 (×2, 100% V), 262 (×2, 89% V), 263 (65% Al), 353 (81% Al), 363 (100% V), 393 (65% V), 672 (90% C), 672 (90% C), 707 (×2, 90% C), 707 (×2, 90% C).", "Each element's frequency in cm⁻¹, if one of its atoms moved in every primitive cell, all in step, with the other atoms held, as a root mean square over sites and directions: V 274, Al 231 and C 660. That leaves out the forces between an atom and its own copies, the nearest 2.9 Å away, so an atom that moved alone could be far faster. The root mean square of all the frequencies at Γ, with the three acoustic ones as zero, is 400 cm⁻¹."]}, "run_times": {"this_calculation": ["VASP, vdW-DF3-opt2 forces in one displaced cell for Γ phonons, 5 runs (8 atoms, 1,156 k-points): 3.1 to 7.7 min each on 16 vCPUs, summing to 25 min."]}}